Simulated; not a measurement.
{"formula": "Eu3Mg5Ge5", "space_group": "Pnma", "property": "Bader charges", "method": {"name": "r²SCAN, with Bader's analysis of the density", "program": "our DFT code", "known_error": "In our tests on over 100 crystals, our DFT code's and VASP's mean charges of an element differed by 0.01 e in the median, and by about 0.3 e at most, in perchlorates, where our DFT code's match a calculation with all the electrons."}, "notes": ["Sites are numbered by element in the order of the structure's list, and are given only where an element's atoms differ by 0.05 e or more.", "A Bader charge is not an oxidation state: in a salt it's usually smaller, and in an alloy it also counts how the atoms share the space.", "Our own script averages the atoms' charges, and gives any maximum of the density on a bond between two like atoms of a non-metal or metalloid to those atoms.", "Electrons between the atoms, as in an electride, count as an atom's unless the density has a maximum there.", "The remaining notes are on the crystal's structure and ground state.", "r²SCAN puts Eu's filled 4f levels too high, which narrows the gap of a compound of divalent Eu or closes it, and its volume can be 5% too small.", "r²SCAN can choose the wrong magnetic order in a metal."], "structure": {"cell": {"a": 14.447, "b": 4.484, "c": 18.326}, "sites": [["Eu", "4c", 0.0884, 0.25, 0.1546], ["Eu", "4c", 0.2907, 0.25, 0.9901], ["Eu", "4c", 0.3643, 0.25, 0.1924], ["Mg", "4c", 0.0237, 0.25, 0.439], ["Mg", "4c", 0.0531, 0.25, 0.9566], ["Mg", "4c", 0.2647, 0.25, 0.7757], ["Mg", "4c", 0.3363, 0.25, 0.372], ["Mg", "4c", 0.4623, 0.25, 0.8114], ["Ge", "4c", 0.0788, 0.25, 0.8098], ["Ge", "4c", 0.0873, 0.25, 0.5758], ["Ge", "4c", 0.1503, 0.25, 0.3278], ["Ge", "4c", 0.2558, 0.25, 0.6219], ["Ge", "4c", 0.3685, 0.25, 0.5176]], "relaxed_in": "r²SCAN", "starting_structure": "a calculated one from the Materials Project"}, "values": {"mean_charges_e": {"Eu": 1.24, "Mg": 1.5, "Ge": -2.24}, "charges_of_unlike_sites_e": {"Eu1": 1.3, "Eu2": 1.27, "Eu3": 1.16, "Ge1": -2.72, "Ge2": -2.21, "Ge3": -2.89, "Ge4": -1.19, "Ge5": -2.2}, "mean_basin_volumes_Å3": {"Eu": 22.1, "Mg": 7.3, "Ge": 38.8}}, "ground_state": {"method": "r²SCAN", "program": "our DFT code", "energy_above_hull_meV_per_atom": 0, "magnetic_order": "ferromagnetic"}, "run_times": {"this_property": ["Our DFT code, r²SCAN single point with Bader charges (52 atoms, 84 k-points, spin-polarised): 38 min on 16 vCPUs (Intel Xeon)."]}}